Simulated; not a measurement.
{"formula": "Sr2BiScO6", "space_group": "R-3", "property": "relaxed structure and formation energy", "method": {"name": "r²SCAN", "program": "dft", "known_error": "On oxides and halides in our tests, it missed measured formation enthalpies by 0.07 eV per atom and volumes by 1% on average. Its competing phases and elements may have used one too. Put on one zero, their energies agreed within 0.13 meV per atom in nine of ten, but about one magnetic run in fifty ended in another state."}, "notes": ["A learned potential took the relaxation's first steps, and DFT finished it. No distortion of lower symmetry was looked for, except any that an order of spins or orbitals brings, so the crystal may be unstable against one.", "The values with spin–orbit coupling rest on a further run, with no atom moved. All the others leave it out. In our tests on four compounds of Pb, formation energies lay 0.12 eV per atom below measured enthalpies on average without the coupling, and 0.03 below with it.", "The hull is built from a list of measured and predicted phases of these elements, in the same method. Most of those were relaxed by a learned potential and then loosely by DFT, which in a few left the potential's cell as it was.", "In our tests the cohesive energies of 22 transition metals missed by 0.4 eV per atom on average, and a compound carries its elements' errors in proportion.", "Without spin–orbit coupling, which lowers free atoms of Tl, Pb, Bi and Po, the cohesive energy is too high.", "Through its 9 O, Sr shares faces with 1 Bi and 1 Sc, edges with 6 Sr, 3 Bi and 3 Sc, and corners with 6 Sr. Through its 6 O, Bi shares faces with 2 Sr, edges with 6 Sr, and corners with 6 Sc. Through its 6 O, Sc shares faces with 2 Sr, edges with 6 Sr, and corners with 6 Bi.", "The gap in r²SCAN is typically 20 to 30% too narrow, by our tests."], "structure": {"cell": {"a": 5.833, "c": 14.091}, "sites": [["Sr", "6c", 0, 0, 0.2496], ["Bi", "3a", 0, 0, 0], ["Sc", "3b", 0, 0, 0.5], ["O", "18f", -0.0012, 0.4322, 0.2496]], "relaxed_in": "r²SCAN", "before_relaxation": {"source": "a calculated one from the Alexandria database", "space_group": "R-3", "cell": {"a": 5.905, "c": 14.265}, "sites": [["Sr", "6c", 0, 0, 0.2498], ["Bi", "3a", 0, 0, 0], ["Sc", "3b", 0, 0, 0.5], ["O", "18f", 0.0006, 0.4285, 0.2491]]}}, "values": {"formation_energy_eV_per_atom": -2.669, "energy_above_hull_meV_per_atom": 8, "cohesive_energy_eV_per_atom": 5.36, "band_gap_eV": 2.71, "gap_is_direct": true, "least_direct_gap_eV": 2.71, "density_g_per_cm3": 6.3, "volume_Å3_per_atom": 13.84, "magnetic_order": "none", "formation_energy_with_spin_orbit_eV_per_atom": -2.622, "band_gap_with_spin_orbit_eV": 2.75, "least_direct_gap_with_spin_orbit_eV": 2.75, "dimensions_of_bonding": 3, "is_polar": false, "nearest_neighbours_Å": {"Bi–O": 2.09, "Sc–O": 2.09, "Sr–O": 2.52}, "neighbours": {"Sr": "9 O (3 at 2.52, 3 at 2.90 and 3 at 2.93 Å) [3 more O at 3.31 Å]", "Bi": "6 O at 2.09 Å [BiO₆ octahedron]", "Sc": "6 O at 2.09 Å [ScO₆ octahedron]", "O": "1 Bi at 2.09 Å, 1 Sc at 2.09 Å (Bi–O–Sc 158°) and 3 Sr (1 at 2.52, 1 at 2.90 and 1 at 2.93 Å)"}, "shortest_distances_of_other_pairs_Å": {"Sr–Bi": 3.52, "Sr–Sc": 3.53}, "lowest_mixture_of_other_formulas": [{"formula": "Sr4Bi2O9", "space_group": "P2_1/c", "share_of_atoms": 0.375, "formation_energy_eV_per_atom": -2.206, "structure_is_by_analogy": true}, {"formula": "SrSc2O4", "space_group": "Pnma", "share_of_atoms": 0.35, "formation_energy_eV_per_atom": -3.647, "structure_is_from": "the Materials Project"}, {"formula": "Sr2Bi2O7", "space_group": "Imma", "share_of_atoms": 0.275, "formation_energy_eV_per_atom": -1.875, "structure_is_by_analogy": true}], "energy_above_that_mixture_meV_per_atom": -50}, "notes_on_the_results": {"notes": ["The formation energy is relative to fcc Sr (ferromagnetic in r²SCAN, unlike the real metal; the moments lower that metal by about 8 meV per Sr atom), rhombohedral Bi, hcp Sc (ferromagnetic in r²SCAN, unlike the real metal; the moments lower that metal by about 40 meV per Sc atom) and O₂ molecules.", "The crystal lies 8 meV per atom above another structure of this formula, one from Alexandria in space group P2_1/c. That structure has a formation energy of −2.676 eV per atom and 13.8 Å³ per atom, and is listed with 20 atoms in its primitive cell. On its own mesh of k-points, that structure's gap is 2.7 eV in r²SCAN.", "No moments survive from a start with parallel spins.", "The band gap is direct, at the zone-boundary point k = (0, 0.5, 1). Here k is in the reciprocal axes of the conventional cell."]}, "run_times": {"relaxation_and_ground_state": ["The learned potential PET-MAD, first guess at the structure, which DFT may not use (10 atoms): 17 s on 4 vCPUs (Intel Xeon).", "r²SCAN single point, 3 runs (10 atoms): from 8 s (4×4×4 k-mesh, spin-polarised) to 11 s (7×7×7 k-mesh) on 4 vCPUs (AMD EPYC), summing to 27 s.", "r²SCAN relaxation (10 atoms, 4×4×4 k-mesh, 4 steps): 12 s on 4 vCPUs (AMD EPYC).", "r²SCAN single point with band energies, 2 runs (10 atoms, 4×4×4 k-mesh): 12 s (bands at 47 k-points) and 16 s (bands at 81 k-points) on 4 vCPUs (AMD EPYC).", "r²SCAN+SOC single point with band energies (10 atoms, 50 k-points, bands at 8 k-points): 16 s on 4 vCPUs (AMD EPYC).", "Together these used 6.7 vCPU-minutes."]}}